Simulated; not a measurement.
{"formula": "In2BP3O12", "space_group": "P6_3/m", "property": "the band gap in the modified Becke–Johnson potential, a semilocal stand-in for a hybrid", "method": {"name": "the mBJ potential, starting from the crystal as relaxed in r²SCAN", "program": "VASP 6.6.1", "run_in": "mBJ", "in_general": "Tran and Blaha's potential (2009) is made for gaps. It is self-consistent on the ground state's structure and magnetic order, without spin–orbit coupling. In our tests against measured gaps, it erred by 0.2 eV without bias for 29 common s–p semiconductors, where r²SCAN was 0.55 too low. mBJ averaged 0.7 too low for wide-gap insulators, 0.4 for empty d shells and 1.3 for copper(I). Open d shells can be far off. VASP gives the potential and its levels, and our own scripts find the band edges.", "caveats": ["The authors of mBJ fitted its two parameters to the measured band gaps of 23 solids, and this crystal may have been among them."]}, "values": {"band_gap_in_mBJ_in_eV": 6.44, "excess_of_the_least_direct_gap_over_the_band_gap_in_mBJ_in_eV": 0}, "structure": {"cell": {"a": 8.205, "c": 7.8}, "sites": [["In", "4f", "1/3", "2/3", 0.0447], ["B", "2a", 0, 0, 0.25], ["P", "6h", 0.3501, 0.0417, 0.25], ["O", "6h", 0.0612, 0.1878, 0.25], ["O", "6h", 0.1244, 0.5131, 0.25], ["O", "12i", 0.1542, 0.735, 0.5866]], "relaxed_in": "r²SCAN", "starting_structure": "a measured one from the Crystallography Open Database"}, "notes_on_the_results": {"notes": ["Band gap in mBJ, by VASP, on the structure that r²SCAN gave: 6.44 eV, direct, at Γ.", "The potential's strength c, which follows from the cell's mean of |∇ρ|/ρ, is 1.47. Becke and Johnson's own potential has c = 1.", "Band gap in r²SCAN itself, by our DFT code in the ground state: 4.86 eV, direct, at Γ."]}, "run_times": {"this_calculation": ["VASP, mBJ ground state and band-edge search (36 atoms, 3×3×3 k-mesh): 28 min on 16 vCPUs (AMD EPYC)."]}}